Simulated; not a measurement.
{"formula": "Ca3AgAu", "space_group": "Pm", "property": "Mössbauer parameters", "of": {"nucleus": "197Au"}, "method": {"name": "r²SCAN", "program": "dft", "known_error": "Those of linear gold(I) were 11 to 38% too small, and those of square-planar gold(III) up to 1.9 mm/s off, most of all where the measured one is near zero."}, "notes": ["Spin–orbit coupling is left out, which can move the gradients at and beside Au. In our tests it moved some heavy elements' by next to nothing, and Bi's in Bi₂Se₃ by over half.", "Where the asymmetry is near 1, the signs and Vzz's axis say little.", "The line was fitted to shifts from −1.47 to +2.45 mm/s, so one outside that range may be further off."], "caution": "The crystal's structure or ground state is in some doubt; see the notes after the results.", "values": {"sites": {"Au1": {"isomer_shift_mm_per_s": null, "quadrupole_splitting_mm_per_s": -1.43, "Vzz_1e21_V_per_m2": -12.5, "asymmetry": 0.7, "Vzz_axis": "at 86° to its shortest bond (to Ca)"}, "Au2": {"isomer_shift_mm_per_s": null, "quadrupole_splitting_mm_per_s": 1.88, "Vzz_1e21_V_per_m2": 15.4, "asymmetry": 0.99}}}, "structure": {"cell": {"a": 7.97, "b": 4.202, "c": 9.254, "beta": 103.65}, "sites": [["Ca", "1a", 0, 0, 0], ["Ca", "1a", 0.0344, 0, 0.5177], ["Ca", "1a", 0.4092, 0, 0.8259], ["Ca", "1a", 0.5925, 0, 0.2224], ["Ca", "1b", 0.2628, 0.5, 0.3174], ["Ca", "1b", 0.6912, 0.5, 0.6308], ["Ag", "1b", 0.6823, 0.5, -0.0166], ["Ag", "1b", 0.8829, 0.5, 0.2758], ["Au", "1a", 0.4321, 0, 0.5115], ["Au", "1b", 0.3219, 0.5, 0.0238]], "relaxed_in": "r²SCAN", "starting_structure": "a calculated one from the Alexandria database"}, "ground_state": {"method": "r²SCAN", "program": "dft", "energy_above_hull_meV_per_atom": 100, "magnetic_order": "none"}, "notes_on_the_results": {"notes": ["The parameters are for atoms at rest. Velocities are for the γ ray of 77.3 keV. The splitting has the sign of eQVzz, for the ground level's tabulated quadrupole moment Q of +547 mb (Stone, IAEA, INDC(NDS)-0833, 2021). A site's number counts its element's sites in the structure's order.", "At Au1 the isomer shift comes out as +8.15 mm/s.", "At Au2 the isomer shift comes out as +7.15 mm/s.", "At Au2 the asymmetry is so near 1 that the quadrupole splitting and Vzz have no sign.", "By Löwdin's projections in the DFT code, Au1's d orbitals hold 9.67 electrons, and dxy + dx²−y² − (dxz + dyz)/2 − dz² is −0.01, with z along the axis of Vzz; Au2's d orbitals hold 9.71 electrons, and dxy + dx²−y² − (dxz + dyz)/2 − dz² is +0.02, with z along the axis of Vzz. These counts move charge from anions to cations, so they compare only between sites with like neighbours, and to about 0.03 electron. A positive imbalance makes Vzz more positive, but uneven p orbitals, which aren't counted, often outweigh it.", "The isomer shift is against a source in Pt, from the density at the nucleus by a straight line that is fitted to the measured shifts of 12 sites. It misses those by nearly a fifth of their range, so the shift isn't given as a value.", "The remaining notes are on the crystal's structure and ground state.", "The crystal's relaxation moved far from the starting structure."]}, "run_times": {"this_property": ["r²SCAN single point with electric field gradients (10 atoms, 1,344 k-points): 56 s on 16 vCPUs (Intel Xeon).", "r²SCAN single point with electric field gradients on a coarser k-mesh as a check (10 atoms, 616 k-points): 2.1 min on 4 vCPUs (Intel Xeon).", "r²SCAN single point (10 atoms, 320 k-points): 45 s on 16 vCPUs (Intel Xeon).", "Together these used 35 vCPU-minutes."]}}